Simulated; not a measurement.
{"formula": "RbPbTmBr6", "space_group": "P312", "property": "band gap", "method": {"name": "HSE06, without phonons or spin–orbit coupling, but for the values that name the coupling", "program": "Our DFT code (and our DFT code for the ground state's spin–orbit coupling)", "known_error": "In our tests on ten halides of Tl or Pb, HSE06 without spin–orbit coupling missed the measured gap by 0.3 eV on average, either way."}, "notes": ["HSE06's band edges were sought on its k-mesh, at points where the ground state's bands lie at or near their edges, and where its own levels pointed to a narrower gap. So a place that symmetry doesn't fix is usually taken from those bands, and is only rough.", "Real 4f levels can lie within the gap, and absorb light below it.", "In our tests on five halides of Tl or Pb, HSE06's gap with the coupling was 0.4 to 1.0 eV narrower than the measured one.", "Coordinates of k are in the reciprocal axes of the conventional cell.", "The remaining notes are on the crystal's structure and ground state.", "Tm is calculated as trivalent, with its 4f electrons held in the core, so their moment and levels are left out. Its PAW file is pslibrary's, regenerated with an added f projector that was set by agreement with VASP.", "Tm's empty 4f level may really lie below the conduction band, and narrow the gap."], "structure": {"cell": {"a": 7.545, "c": 6.961}, "sites": [["Rb", "1a", 0, 0, 0], ["Pb", "1d", "1/3", "2/3", 0.5], ["Tm", "1f", "2/3", "1/3", 0.5], ["Br", "6l", 0.3851, 0.0262, 0.7334]], "relaxed_in": "r²SCAN+rVV10", "starting_structure": "a calculated one from the Alexandria database"}, "values": {"band_gap_eV": 4.92, "gap_type": "indirect", "valence_top_at": "near k = (0.33, 0.33, 0.28)", "conduction_bottom_at": "A", "least_direct_gap_eV": 4.96, "least_direct_gap_at": "near k = (0.33, 0.33, 0.23)", "band_gap_with_spin_orbit_eV": 3.95, "least_direct_gap_with_spin_orbit_eV": 3.95}, "ground_state": {"method": "r²SCAN+rVV10", "program": "Our DFT code, and our DFT code for spin–orbit coupling", "energy_above_hull_meV_per_atom": 28, "band_gap_eV": 4.43, "band_gap_with_spin_orbit_eV": 3.45, "magnetic_order_without_4f_moments": "none"}, "notes_on_the_results": {"notes": ["The gap with spin–orbit coupling is HSE06's, less the 0.97 eV that the coupling takes from the gap in r²SCAN+rVV10 on this structure. That is only an estimate. The least direct gap with it is estimated in the same way. HSE06 itself wasn't run with the coupling, which the build that ran it can't add with 4f electrons in the core.", "The remaining notes are on the crystal's structure and ground state.", "The earlier builds can't add it with PAW files that hold 4f electrons in the core. The two runs' gaps are 3.45 eV with the coupling and 4.42 eV without it, and the gap that is given adds that change to the ground state's own."]}, "run_times": {"this_property": ["Our DFT code, HSE06 single point with band energies (9 atoms, 3×3×3 k-mesh, bands at 5 k-points): 2.8 min on 16 vCPUs (Intel Xeon)."]}}